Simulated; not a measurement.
{"formula": "Ti2AlC", "space_group": "P6_3/mmc", "property": "the optical frequencies, with the atoms that move in each", "method": {"name": "lattice dynamics at Γ, starting from the crystal as relaxed in revPBE+D3", "program": "our DFT code", "run_in": "revPBE+D3", "as_run": ["Our DFT code calculated the vibrations at Γ by perturbation theory in revPBE+D3, for the relaxed crystal."], "in_general": "The harmonic frequencies at the zone centre of the primitive cell are calculated in the ground state's own method and magnetic order, for a metal or an insulator. They leave out the longitudinal shift, anharmonicity and the rest of the zone, so they can't show that a crystal is stable. Against 15 or more crystals' measurements, r²SCAN's and HSE06's highest frequency was typically 2 or 3% off, more if soft. Our DFT code gives the force constants, or VASP the forces on displaced atoms, from which our own scripts take them. The scripts impose the crystal's symmetry and the acoustic sum rule, and find the modes."}, "notes": ["Our DFT code calculated the vibrations at Γ by perturbation theory in revPBE+D3, for the relaxed crystal."], "structure": {"cell": {"a": 3.01, "c": 13.479}, "sites": [["Ti", "4f", "1/3", "2/3", 0.5852], ["Al", "2c", "1/3", "2/3", 0.25], ["C", "2a", 0, 0, 0]], "relaxed_in": "revPBE+D3", "starting_structure": "a calculated one from the Materials Project"}, "values": {"lowest_optical_vibration_at_Γ_in_cm⁻¹": 105, "highest_vibration_at_Γ_without_the_longitudinal_shift_in_cm⁻¹": 675}, "notes_on_the_results": {"notes": ["Optical vibrations at Γ in cm⁻¹, each with the element that has the largest share of its kinetic energy: 105 (×2, 89% Ti), 160 (90% Ti), 160 (×2, 92% Al), 193 (×2, 80% Al), 267 (72% Al), 281 (×2, 100% Ti), 282 (×2, 92% Ti), 350 (80% Al), 377 (100% Ti), 424 (72% Ti), 621 (90% C), 628 (90% C), 675 (×2, 89% C), 675 (×2, 89% C).", "Each element's frequency in cm⁻¹, if one of its atoms moved in every primitive cell, all in step, with the other atoms held, as a root mean square over sites and directions: Ti 283, Al 231 and C 623. That leaves out the forces between an atom and its own copies, the nearest 3.0 Å away, so an atom that moved alone could be far faster. The root mean square of all the frequencies at Γ, with the three acoustic ones as zero, is 388 cm⁻¹."]}, "run_times": {"this_calculation": ["Our DFT code, revPBE+D3 DFPT Γ-point phonons with their ground state (8 atoms, 1,024 k-points): 62 s on 16 vCPUs (Intel Xeon)."]}}